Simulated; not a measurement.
{"formula": "K2MnS2", "space_group": "Ibam", "property": "magnetic ordering temperature, exchange couplings and magnons", "method": {"name": "r²SCAN linear response, with a classical Monte Carlo", "program": "The DFT code and UppASD 6.0.2", "known_error": "On insulators it came within a fifth of the measured ordering temperature for 10 of 16 in our first test, but within a quarter for only 3 of 11 in a second, where it gave 0.5 to 5 times the measured one."}, "notes": ["These values belong to the calculated collinear order, which may well not be the real one, and another order would have others.", "The spins are turned slightly, with all the electrons free to relax, and the energy is mapped on E = −Σ J e·e over pairs of unit vectors, so a positive J favours parallel spins.", "The response is on a k-mesh of 75 points, with 112 empty bands and a smearing of 0.05 eV.", "The model leaves out anisotropy, which can hold a collinear order against a small gain.", "The Curie–Weiss temperature is much rougher than an ordering temperature, and can have the wrong sign where couplings compete.", "A coupling's neighbours are the number of such pairs that an atom of its first site has, on average.", "With the same couplings, quantum spins S would have mean-field and Curie–Weiss temperatures (S + 1)/S times as large as these classical ones.", "For Cr, Mn, Fe and Ni, r²SCAN's couplings are about 1.1 to 1.7 times too strong (judging by Alaei et al., arXiv:2504.15764). Classical spins order too low, which partly hides that in the temperature.", "The remaining notes are on the crystal's structure and ground state.", "Without a U, the gap in r²SCAN+rVV10 of a compound with moments on an open d shell can be several times too narrow.", "r²SCAN+rVV10 can choose the wrong magnetic order, or give one to a crystal that really has none."], "caution": "Some of these results are doubtful; see the notes after them.", "structure": {"cell": {"a": 6.86, "b": 12.575, "c": 6.055}, "sites": [["K", "8j", 0.1564, 0.3527, 0], ["Mn", "4a", 0, 0, 0.25], ["S", "8j", 0.195, 0.1035, 0]], "relaxed_in": "r²SCAN+rVV10", "starting_structure": "a measured one from the Crystallography Open Database"}, "values": {"neel_temperature_K": null, "mean_field_temperature_K": 863, "curie_weiss_temperature_K": -891, "model_keeps_the_order": false, "magnon_bandwidth_meV": null, "mean_spins_with_what_they_induce_μB": {"Mn": 4.81}, "chief_couplings": [{"pair": "Mn–Mn", "distance_Å": 3.03, "neighbours": 2, "spins": "opposed", "J_meV": -113.2}, {"pair": "Mn–Mn", "distance_Å": 6.05, "neighbours": 2, "spins": "parallel", "J_meV": -1.9}, {"pair": "Mn–Mn", "distance_Å": 7.78, "neighbours": 8, "spins": "parallel", "J_meV": 0.02}]}, "measured": ["The measured magnetic order is antiferromagnetic, in an incommensurate cycloid, at 4 K, by neutron diffraction, on a single crystal (Bhutani et al., arXiv:1905.03318, 2019).", "The measured Néel temperature is 16 ± 2 K, heat capacity shows two transitions, at 16 and 18 K, by neutron diffraction, on a powder (Bhutani et al., arXiv:1905.03318, 2019).", "A real order can be non-collinear, or repeat over a longer distance than any of the few arrangements that are calculated."], "ground_state": {"method": "r²SCAN+rVV10", "program": "dft", "energy_above_hull_meV_per_atom": 0, "magnetic_order": "antiferromagnetic"}, "notes_on_the_results": {"notes": ["In this calculation it is an insulator.", "All of one atom's couplings add up to: Mn +223 meV. In such a sum each counts as positive where it favours this order. The model fades them out between 7 and 14 Å, and each sum is of the faded ones, though the chief couplings are given whole. In the model, parallel spins lie 227 meV per spin above this order, with the structure held.", "Cooled in UppASD, the model ends in a spiral or canted state, 0.16 meV per spin below this order. That gain is 0.1% of the cooled state's energy. In that state the Mn–Mn pairs at 6.86 Å that are parallel in this order have a mean cosine of −0.87, and the Mn–Mn pairs at 9.15 Å that are parallel in this order have a mean cosine of −0.87.", "In a classical Monte Carlo (UppASD) the cooled state orders at 46 K, against 863 K in mean field. Since that state isn't the collinear order that was calculated, only the mean-field figure, which is nearly the same for both, is given as a value. Its couplings of over a twentieth of the strongest join the spins only into chains. The Monte Carlo's figure then rests on what little holds the order together, and on the shape of the sample that was simulated, so it isn't given as a value. Whether and where the real crystal orders would also depend on quantum fluctuations and on the anisotropy, which is left out."]}, "run_times": {"this_property": ["r²SCAN single point (10 atoms, 72 k-points, spin-polarised, light settings): 18 s on 4 vCPUs (AMD EPYC).", "r²SCAN single point with exchange couplings (10 atoms, 75 k-points, spin-polarised): 67 s on 16 vCPUs (AMD EPYC).", "UppASD, classical Heisenberg Monte Carlo temperature scan with the model's ground state and spin waves (2 spins and 86 couplings per cell, supercells of some thousands of spins): 22 s on 16 vCPUs (AMD EPYC).", "Together these used 25 vCPU-minutes."]}}